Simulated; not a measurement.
{"formula": "TlInTe2", "space_group": "I4/mcm", "property": "the gap, split-off energies, and Rashba and valley splittings of an insulator", "method": {"name": "a study of the band edges with spin–orbit coupling, starting from the crystal as relaxed in r²SCAN+rVV10", "program": "dft", "settings": {"functional": "r2SCAN"}, "run_in": "r²SCAN with spin–orbit coupling", "as_run": ["The DFT code calculated the crystal again in r²SCAN with spin–orbit coupling, self-consistently and with no atom moved."], "in_general": "The DFT code finds the band edges self-consistently with spin–orbit coupling, on the ground state's structure. A Rashba or other linear coefficient is half the slope at which the spins' branches part, from where time reversal joins them. In r²SCAN, split-off energies lie typically 5% under the measurements in Carrier and Wei (arXiv:cond-mat/0403409). One giant Rashba splitting matches Sakano's photoemission (arXiv:1205.3005). The gaps are too narrow. The DFT code gives the levels and spins. Our own scripts take their differences and slopes, and take the crystal field out of a split-off energy by Hopfield's model."}, "notes": ["The DFT code calculated the crystal again in r²SCAN with spin–orbit coupling, self-consistently and with no atom moved.", "The crystal has an inversion, which with time reversal keeps every level twofold, so no band's spins are split."], "structure": {"cell": {"a": 8.525, "c": 7.22}, "sites": [["Tl", "4a", 0, 0, 0.25], ["In", "4b", 0, 0.5, 0.25], ["Te", "8h", 0.1803, 0.6803, 0]], "relaxed_in": "r²SCAN+rVV10", "starting_structure": "a measured one from the Crystallography Open Database"}, "values": {"band_gap_with_spin–orbit_coupling_in_r²SCAN_in_eV": 0.64, "split-off_energy_of_the_valence_edge_in_r²SCAN_in_eV": null, "spin_splitting_at_the_valence_edge_in_r²SCAN_in_meV": 0, "linear_coefficient_of_the_valence_edge's_spin_splitting_in_r²SCAN_in_eV_Å": 0, "share_of_Rashba's_pattern_in_the_valence_edge's_spins_in_r²SCAN_in_%": 0, "share_of_the_valence_edge's_spins_on_one_axis_in_r²SCAN_in_%": null, "overall_share_of_the_valence_edge's_spins_on_one_axis_in_r²SCAN_in_%": null, "split-off_energy_of_the_conduction_edge_in_r²SCAN_in_eV": null, "spin_splitting_at_the_conduction_edge_in_r²SCAN_in_meV": 0, "linear_coefficient_of_the_conduction_edge's_spin_splitting_in_r²SCAN_in_eV_Å": 0, "share_of_Rashba's_pattern_in_the_conduction_edge's_spins_in_r²SCAN_in_%": 0, "share_of_the_conduction_edge's_spins_on_one_axis_in_r²SCAN_in_%": null, "overall_share_of_the_conduction_edge's_spins_on_one_axis_in_r²SCAN_in_%": null, "valley_splitting_of_the_valence_edge_in_r²SCAN_in_meV": 0}, "notes_on_the_results": {"notes": ["Band gap with the coupling: 0.64 eV, indirect, from the zone-boundary point k = (1, 0, 0) to a point near k = (0.5, 0.5, 0.26), against 0.73 eV without it. Here k is in the reciprocal axes of the conventional cell.", "Without the coupling, neither edge is a threefold level that lies clear of the other bands, so no split-off energy is given."]}, "run_times": {"this_calculation": ["r²SCAN single point, 2 runs (8 atoms): 7 s (32 k-points) and 12 s (144 k-points) on 4 vCPUs (Intel Xeon).", "r²SCAN single point with band energies, 6 runs (8 atoms, 5×5×5 k-mesh): from 8 s (bands at 10 k-points) to 21 s (bands at 60 k-points) on 4 vCPUs (Intel Xeon), summing to 63 s.", "r²SCAN+SOC single point with band energies (8 atoms, 4×4×4 k-mesh, with a search for the band edges over many further k-points): 2.9 min on 16 vCPUs (AMD EPYC).", "Together these used 51 vCPU-minutes."]}}